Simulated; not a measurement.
{"formula": "SrSnO3", "space_group": "Pm-3m", "property": "Bader charges", "method": {"name": "r²SCAN, with Bader's analysis of the density", "program": "our DFT code", "known_error": "In our tests on over 100 crystals, our DFT code's and VASP's mean charges of an element differed by 0.01 e in the median, and by about 0.3 e at most, in perchlorates, where our DFT code's match a calculation with all the electrons."}, "notes": ["A Bader charge is not an oxidation state: in a salt it's usually smaller, and in an alloy it also counts how the atoms share the space.", "Our own script averages the atoms' charges, and gives any maximum of the density on a bond between two like atoms of a non-metal or metalloid to those atoms.", "The values leave out spin–orbit coupling.", "The remaining notes are on the crystal's structure and ground state.", "The gap of an oxide of Zn, Cd, In or tetravalent Sn in r²SCAN is often half the real one."], "structure": {"cell": {"a": 4.06}, "sites": [["Sr", "1a", 0, 0, 0], ["Sn", "1b", 0.5, 0.5, 0.5], ["O", "3c", 0, 0.5, 0.5]], "relaxed_in": "r²SCAN", "starting_structure": "a calculated one from the Materials Project"}, "values": {"mean_charges_e": {"Sr": 1.64, "Sn": 2.63, "O": -1.43}, "mean_basin_volumes_Å3": {"Sr": 16.8, "Sn": 9.1, "O": 13.7}}, "ground_state": {"method": "r²SCAN", "program": "our DFT code", "energy_above_hull_meV_per_atom": 35, "magnetic_order": "none"}, "notes_on_the_results": {"notes": ["The remaining notes are on the crystal's structure and ground state.", "The crystal lies 35 meV per atom above another structure of this formula, a measured one (COD 9014162) in space group Pnma."]}, "run_times": {"this_property": ["Our DFT code, r²SCAN single point with Bader charges (5 atoms, 9×9×9 k-mesh): 6 s on 4 vCPUs (Intel Xeon)."]}}